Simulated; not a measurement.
{"formula": "DyPdTl", "space_group": "P-62m", "property": "Bader charges", "method": {"name": "r²SCAN, with Bader's analysis of the density", "program": "our DFT code", "known_error": "In our tests on ten compounds of lanthanides with 4f in the core, our DFT code's charge on the lanthanide was 0.03 to 0.08 e higher than VASP's, and no other element's differed by more."}, "notes": ["Sites are numbered by element in the order of the structure's list, and are given only where an element's atoms differ by 0.05 e or more.", "A Bader charge is not an oxidation state: in a salt it's usually smaller, and in an alloy it also counts how the atoms share the space.", "Our own script averages the atoms' charges, and gives any maximum of the density on a bond between two like atoms of a non-metal or metalloid to those atoms.", "Electrons between the atoms, as in an electride, count as an atom's unless the density has a maximum there.", "The values leave out spin–orbit coupling.", "The remaining notes are on the crystal's structure and ground state.", "Dy is calculated as trivalent, with its 4f electrons held in the core, so their moment and levels are left out. Its PAW file is pslibrary's, regenerated with an added f projector that was set by agreement with VASP.", "The ground state's values with spin–orbit coupling are our DFT code's without it, plus the changes that VASP finds in r²SCAN, since our DFT code can't add it with our PAW files that hold 4f electrons in the core."], "caution": "The crystal's structure or ground state is in some doubt; see the notes after the results.", "values": {"mean_charges_e": {"Dy": 1.59, "Pd": -1.1, "Tl": -0.5}, "charges_of_unlike_sites_e": {"Pd1": -0.74, "Pd2": -1.27}, "mean_basin_volumes_Å3": {"Dy": 17.2, "Pd": 23.1, "Tl": 25.4}}, "structure": {"cell": {"a": 7.791, "c": 3.755}, "sites": [["Dy", "3f", 0.4027, 0, 0], ["Pd", "1a", 0, 0, 0], ["Pd", "2d", "1/3", "2/3", 0.5], ["Tl", "3g", 0.7319, 0, 0.5]], "relaxed_in": "r²SCAN", "starting_structure": "a measured one from the Crystallography Open Database"}, "ground_state": {"method": "r²SCAN", "program": "our DFT code", "energy_above_hull_meV_per_atom": 0, "magnetic_order_without_4f_moments": "none"}, "notes_on_the_results": {"notes": ["The remaining notes are on the crystal's structure and ground state.", "Learned potentials relaxed some other structures of this formula and put them higher, and DFT didn't calculate them, so one may still be lower."]}, "run_times": {"this_property": ["Our DFT code, r²SCAN single point with Bader charges (9 atoms, 637 k-points): 34 s on 4 vCPUs (AMD EPYC)."]}}